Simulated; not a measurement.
{"film": "amorphous In–Ga–Zn oxide (In:Ga:Zn = 4:1:1)", "defect": "one added H", "series": "Added H atoms in amorphous In–Ga–Zn oxide (In:Ga:Zn = 4:1:1), from site to site", "method": "Plane-wave PAW DFT in our DFT code, at the one k-point (¼, ¼, ¼) and at the film's own fixed lattice. r²SCAN found the structures, with the middle of a smooth cutoff at 330 eV in the searches and then at 540 eV. HSE06, DD-PBE0 and HISS are single points at those structures, at 510 eV. DD-PBE0 has 1/ε∞ = 0.257 of exact exchange, by the film's calculated ε∞, and HISS is a double range-separated hybrid. An even number of electrons was relaxed without spin, and then tested for a lower magnetic state in r²SCAN, but in the hybrids only at saddles with a narrow gap. \"HSE06, relaxed\" is no single point, but has each structure converged again in HSE06. At each charge DFT relaxed starting structures about the site, and for a full shell that stayed there a learned potential proposed more. The lowest form at the site was taken, which needn't be the lowest in the cell. Where hops were searched, it then settled, step by step, into any lower minimum that it reaches with its electrons kept, either over less than 0.2 eV or, if that minimum is no hop away, by a way no higher than its lowest hop. Values are for the settled form unless they say otherwise. H was searched throughout one sphere, of radius 3.5 Å about an O, so its forms lie at different places. At +1 it's a hydroxyl. At −1 it was searched as H⁻ on metal, and separately as a hydroxyl beside two electrons that metals trap within 4.2 Å of the H, and a level takes the lower of those in each method unless it says otherwise. That second search mostly began by drawing two metals together as the O between them made way. It had no learned potential, hops or settling, so how fast its form arises is unknown, and charge 0 wasn't started from it. A formation energy has the Fermi level at the conduction edge, counts O from ½O₂ and H from ½H₂ at rest, and has Kumagai and Oba's correction for a charge's images. A level (q/q′) is the Fermi level at which those charges tie. Levels are counted from the same method's conduction edge in the perfect cell, with its atoms at rest, so a negative one is in the gap and a positive one in the band. That edge is at Γ, from a 2×2×2 mesh. Electrons that spread over more than a quarter of the atoms are the band's, and give no value. Atoms' shares and charges, lengths and harmonic wavenumbers are r²SCAN's. A free energy adds the ideal gas and three modes for each atom that comes or goes, and no other change in the film's vibrations or edges. To see whether the glass itself had relaxed, each full shell's form was undone, with any missing O put back in the best of up to 25 holes. A form one hop away wasn't, and may include such a gain. It's the end of one of the lowest few hops, and others may end lower. In, Ga and Zn count as bonded to O within 2.65, 2.35 and 2.5 Å, and to H within 2.45, 2.2 and 2.25. A bond to O is broken or made if it passes that by 0.15 Å on both sides. Coordinates are in Å from the O, the vacant site, the H or the middle of two H.", "film's_making": "The film is modelled by 7 cubic, periodic and stoichiometric cells of 174 atoms, with no surface and no hydrogen of their own. A learned potential cooled each from a melt, at 10 K/ps from 1,900 to 700 K, at no pressure. 1 more of this film's cells was dropped for beginning to crystallise. r²SCAN relaxed the cells to zero pressure, though a cube keeps a shear stress of about 1 GPa, and aged them: it put a vacancy (neutral, and +2) or a proton at each O, or a hydride beside each metal atom, relaxed, undid that and relaxed again, and kept any form that was over 0.04 eV lower with no O–O or metal–metal bond. A wider search can still find lower ones. A sputtered or ALD film isn't made so, and its structure may differ.", "known_errors": "At 34 sites r²SCAN's search was repeated with twice the effort and another seed. Of their 60 forms, 49 kept their energy within 0.05 eV. Seven came out lower, by up to 0.4 eV (about 30% of r²SCAN's gap), and four higher, by up to 0.75. Forms in five compositions were relaxed again in cells eight times as large, in r²SCAN at the lower cutoff and with no new search. Some bare vacancies then gave their electrons to the band, and fell by 0.4 to 1.5 eV (30% of r²SCAN's gap or more), so the small cell can hold forms that a film wouldn't. They were all three neutral ones whose filled level lay within 0.3 eV of the conduction edge, three of 13 from there to 0.7, and seven of nine at +1 within 0.6, but none of 13 deeper forms. With electrons kept at the defect, 39 levels moved by 0.05 eV (root mean square; 4% of that gap), and 81 formation energies by 0.06, but 20 others, in which more than five atoms move over 0.5 Å, by 0.18 (15%). At the same structures, 16 r²SCAN levels differed in VASP by 0.04 eV, and 40 formation energies by 0.07 (root mean squares; 3 and 5% of the gap). From each method's conduction edge, 29 levels lay on average 0.57 eV higher in r²SCAN than in the RPA with G₀W₀'s edge, and 0.40 higher in HSE06 (19 and 14% of G₀W₀'s gap). DD-PBE0's and HISS's differed from the RPA's by 2 and 5% of it (root mean squares), though their gaps are 17% wider. Those tests were made before the hydroxyl was searched at −1. With about twice the starts its energy stayed within 0.05 eV at 17 of 24 sites, fell at six, by up to 0.3 eV (about 25% of r²SCAN's gap), and rose at one, by 0.4. A site then also starts from the whole cell's other minima, which lowered about one in eight, by a median of 0.3 eV and up to 1.2. Others may be missed by as much. In cells eight times as large, 20 forms with two electrons trapped beside one H were relaxed again too. Five of the nine whose filled level lay over r²SCAN's conduction edge or within 0.3 eV of it gave them to the band, but none of 11 deeper ones. With their electrons kept, their levels moved by 0.05 eV (root mean square; 3% of r²SCAN's gap). With the hydroxyl, 13 r²SCAN levels differed in VASP by 0.02 eV (2% of the gap), and 11 lay on average 0.57 eV over the RPA's, HSE06's 0.36 over, DD-PBE0's 0.04 under and HISS's 0.06 over (19, 12, 1 and 2% of G₀W₀'s gap). The correction for images puts its whole charge at the H, which by a model of two point charges lowers its level by about 0.02 eV.", "lab_check": "We found no measured thermodynamic level or formation energy of this defect in an amorphous film, so those and their trends with composition are unchecked. r²SCAN and HSE06 make H a shallow donor in crystalline ZnO, In₂O₃ and β-Ga₂O₃, as H or muonium is observed to be, while DD-PBE0 and HISS put its (+1/−1) level 0.3 eV under β-Ga₂O₃'s conduction edge. In dense amorphous InGaZnO₄ each method makes the lowest H⁺ stabler than the lowest H⁻ up to the conduction edge, in all eight cells, and in HSE06 no neutral atom was stable at any of 58 sites, as measured carriers and muons imply. A hydroxyl beside two trapped electrons, which was searched after that check, is stabler than the cell's lowest H⁺ at the edge in one of them in DD-PBE0 and HISS, and in none in r²SCAN or HSE06. With no bar set, H⁻'s filled level there (at the 50 or so sites where it stood out from the valence band) was on average 27% shallower in HSE06 than a measured state that grows with H but may be OH's, and 3 to 6% deeper in HISS and DD-PBE0. Five of hydrogen's harmonic wavenumbers in crystalline ZnO and In₂O₃ were 5.3% from measured ones in r²SCAN (root mean square, with the stretches' anharmonicity taken out), which just misses our bar of 5%. HSE06's gap of amorphous InGaZnO₄ is 21% under measured ones, and DD-PBE0's and HISS's are 8 to 9% over.", "cell": {"atoms": "In48 Ga12 Zn12 O102", "side_Å": 13.23, "film's_density_g/cm³": 6.37}, "site": "cell 2, site 130, an O that was chosen at random, apart from its cell's others", "cell's_gap_eV": {"r²SCAN": 1.15, "HSE06": 2.21, "DD-PBE0": 2.96, "HISS": 3.09, "HSE06, relaxed": 2.27}, "calculated_static_permittivity_in_the_correction": 14.0, "charges": [{"charge": "+1", "starting_structures": "58, of which 14 went to another place or bonding", "hydrogen_is": "a hydroxyl", "hydrogen": [{"nearest_O_Å": 0.977, "next_O_Å": 1.9, "between_those_O_Å": 2.87, "nearest_O's_metals": "Zn at 2.01 Å (4 O), In at 2.15 Å (6 O)", "Bader_charge_e": 0.59}], "from_the_chosen_site_Å": 3.05, "film's_change": {"furthest_move": "Ga by 1.72 Å", "move_over_0.5_Å": "1 Ga, 2 Zn and 2 In", "bonds_broken": "3 In–O, 1 Ga–O and 1 Zn–O", "bonds_made": "2 In–O, 2 Ga–O and 2 Zn–O"}, "atoms_within_3.5_Å_xyz": "H 0.00 0.00 0.00; O 0.61 0.58 -0.50; O -1.26 -1.17 0.80; Zn 0.01 0.30 -2.40; In 0.62 2.57 0.34; Ga 0.14 -2.09 1.79; O 1.10 -0.68 2.45; In -2.26 0.59 1.54; O 0.86 -2.71 0.18; O -1.20 -1.24 -2.34; O -2.64 1.22 -0.45; Zn 2.62 0.11 1.46; O -0.88 2.24 1.85; In -0.73 -2.77 -1.15; O 1.89 1.85 2.00; Zn 0.31 1.03 3.15", "H's_wavenumbers_cm⁻¹": [3488, 1032, 789], "formation_energy_eV": {"r²SCAN": -1.25, "HSE06": -0.95, "DD-PBE0": -0.61, "HISS": -0.34, "HSE06, relaxed": -0.92}, "of_which_the_images'_correction_in_r²SCAN_eV": 0.08, "a_lower_form_one_hop_away": {"hop": "the proton moves to another O", "barrier_in_r²SCAN_eV": 1.01, "formation_energy_eV": {"r²SCAN": -1.32, "HSE06": -1.23, "DD-PBE0": -0.91, "HISS": -0.97, "HSE06, relaxed": -1.21}}, "to_add_for_a_free_energy_eV": {"for its H, against 0.05 bar of H₂": {"100 °C": 0.45}}}, {"charge": "0", "searched_without": "any start from the hydroxyl beside trapped electrons, which with one electron may be a form too, and the lowest", "starting_structures": "2, of which 2 gave electrons to the conduction band", "no_form": "r²SCAN found none here, and the hybrids weren't tried."}, {"charge": "−1", "searched_as": "H⁻ on metal", "starting_structures": "45, of which 5 went to another place or bonding and 14 gave electrons to the conduction band", "hydrogen_is": "H on metal", "hydrogen": [{"nearest_O_Å": 2.296, "its_metals": "In at 1.83 Å (5 O), In at 2.01 Å (5 O)", "Bader_charge_e": -0.43}], "from_the_chosen_site_Å": 2.52, "film's_change": {"furthest_move": "O by 0.71 Å", "move_over_0.5_Å": "1 O", "bonds_broken": "1 In–O and 1 Ga–O", "bonds_made": "1 In–O"}, "atoms_within_3.5_Å_xyz": "H 0.00 0.00 0.00; In 1.21 1.23 0.61; In -0.92 -1.03 1.46; O -1.67 -0.14 -1.57; O 0.36 0.31 2.50; O 0.48 -2.48 0.50; O 0.97 2.01 -1.53; O 2.88 -0.05 -0.16; In 1.89 -1.94 -1.00; O -2.61 0.35 1.41; In -0.19 0.64 -2.92; Ga -2.89 0.70 -0.39; O -0.23 2.94 1.02; O 1.11 -1.04 -2.77; In -0.87 3.10 -0.99; O -2.39 -2.47 0.63", "H's_wavenumbers_cm⁻¹": [1430, 1065, 598], "highest_filled_Kohn–Sham_level_with_over_8%_on_H,_where_near_or_over_the_valence_edge_eV": {"r²SCAN": -0.78, "HSE06": -1.6, "DD-PBE0": -2.34, "HISS": -2.36, "HSE06, relaxed": -1.62}, "formation_energy_eV": {"r²SCAN": 1.49, "HSE06": 1.37, "DD-PBE0": 1.03, "HISS": 1.02, "HSE06, relaxed": 1.32}, "of_which_the_images'_correction_in_r²SCAN_eV": 0.09, "a_lower_form_one_hop_away": {"hop": "H moves among the metals", "barrier_in_r²SCAN_eV": 1.06, "formation_energy_eV": {"r²SCAN": 1.34, "HSE06": 1.14, "DD-PBE0": 0.79, "HISS": 0.64, "HSE06, relaxed": 1.08}}, "to_add_for_a_free_energy_eV": {"for its H, against 0.05 bar of H₂": {"100 °C": 0.31, "250 °C": 0.43}}}, {"charge": "−1", "searched_as": "a hydroxyl beside two trapped electrons", "starting_structures": "97, of which 72 gave electrons to the conduction band, 2 trapped their charge elsewhere in the film and 7 went to another place or bonding", "hydrogen_is": "a hydroxyl", "hydrogen": [{"nearest_O_Å": 0.973, "next_O_Å": 2.5, "between_those_O_Å": 3.02, "nearest_O's_metals": "In at 2.12 Å (6 O), Zn at 2.13 Å (5 O), In at 2.31 Å (6 O)", "Bader_charge_e": 0.54}], "trapped_electrons": {"of_the_highest_filled_level": "In with 4 O has 27% (and gains 0.84 e)"}, "from_the_chosen_site_Å": 3.36, "film's_change": {"furthest_move": "O by 0.99 Å", "move_over_0.5_Å": "1 O and 1 Ga", "bonds_broken": "1 In–O and 1 Ga–O", "bonds_made": "1 Zn–O"}, "atoms_within_3.5_Å_xyz": "H 0.00 0.00 0.00; O 0.91 -0.33 0.03; In -0.73 2.37 -0.18; O -1.65 -1.60 0.99; Zn 1.03 -2.33 -0.70; In 1.75 -0.39 1.98; In -1.25 0.14 -2.41; O -0.65 -1.79 -2.00; In 2.64 0.44 -1.30; O 1.04 0.46 -2.78; O -1.74 1.49 2.10; In -3.03 -0.06 1.03; O -3.00 -0.23 -1.16; O 0.16 -0.76 3.35; In -1.91 -2.86 -0.64", "H's_wavenumbers_cm⁻¹": [3529, 848, 512], "trapped_electrons'_Kohn–Sham_level_eV": {"r²SCAN": 0.12, "HSE06": -0.27, "DD-PBE0": -0.94, "HISS": -0.61, "HSE06, relaxed": -0.46}, "formation_energy_eV": {"r²SCAN": 0.79, "HSE06": 0.57, "DD-PBE0": 0.25, "HISS": 0.33, "HSE06, relaxed": 0.53}, "of_which_the_images'_correction_in_r²SCAN_eV": 0.09, "to_add_for_a_free_energy_eV": {"for its H, against 0.05 bar of H₂": {"100 °C": 0.42}}, "relaxed_at_+1,_in_r²SCAN_at_the_lower_cutoff": {"over_the_form_given_at_+1_eV": 0.24, "film's_furthest_atom_from_its_first_place_Å": 0.47}}], "level_(+1/−1)_from_the_conduction_edge_eV": {"r²SCAN": 1.02, "HSE06": 0.76, "DD-PBE0": 0.43, "HISS": 0.33, "HSE06, relaxed": 0.73}, "that_level_with_each_form_at_−1_eV": {"searched as H⁻ on metal": {"r²SCAN": 1.37, "HSE06": 1.16, "DD-PBE0": 0.82, "HISS": 0.68, "HSE06, relaxed": 1.12}, "searched as a hydroxyl beside two trapped electrons": {"r²SCAN": 1.02, "HSE06": 0.76, "DD-PBE0": 0.43, "HISS": 0.33, "HSE06, relaxed": 0.73}}, "that_level_with_the_lower_forms_one_hop_away_eV": {"r²SCAN": 1.05, "HSE06": 0.9, "DD-PBE0": 0.58, "HISS": 0.65, "HSE06, relaxed": 0.87}, "stable_charge_at_the_conduction_edge,_before_any_hop": {"r²SCAN": "+1", "HSE06": "+1", "DD-PBE0": "+1", "HISS": "+1", "HSE06, relaxed": "+1"}, "those_methods_agree_on_it": true, "notes": ["At charge +1, the film doesn't go back once the defect is undone, but in r²SCAN stays 0.27 eV over where it began.", "In the second form at −1, in r²SCAN and HSE06, the highest filled level lies over the conduction edge or within 0.3 eV of it, so in a larger cell the band may take its electrons."], "note_on_the_runs": "A run of rough relaxations has up to four, with the time of all and the steps of the longest.", "run_times": ["rough r²SCAN relaxations of a search, in our DFT code, 31 runs (174 to 175 atoms): 57 to 515 s each on 8 vCPUs (AMD EPYC).", "relaxations with a learned potential, and not DFT, 2 runs (175 atoms): 6 to 7 s each on one shared H100.", "rough r²SCAN relaxations of a search, in our DFT code, 30 runs (174 to 175 atoms): 107 to 2,550 s each on 4 vCPUs (AMD EPYC, Intel Xeon).", "r²SCAN relaxation and single point, in our DFT code, 6 runs (174 to 175 atoms): 250 to 599 s each on 8 vCPUs (AMD EPYC, Intel Xeon).", "single points in HSE06, DD-PBE0, HISS, with the search for lower states, in our DFT code, 2 runs (175 atoms): 48 to 62 s each on one H100.", "HSE06 relaxation and single point, in our DFT code, 2 runs (175 atoms): 26 to 30 s each on one H100.", "r²SCAN force constants by finite differences, in our DFT code, 3 runs (175 atoms): 237 to 393 s each on 8 vCPUs (AMD EPYC).", "single points in HSE06, DD-PBE0, HISS, with the search for lower states, in our DFT code, 2 runs (174 to 175 atoms): 53 to 75 s each on one H200.", "HSE06 relaxation and single point, in our DFT code, 2 runs (174 to 175 atoms): 22 to 32 s each on one H200.", "the molecule H₂ in each method, in our DFT code (2 atoms): 136 s on one H200.", "single points in r²SCAN, HSE06, DD-PBE0, HISS, with the search for lower states, in our DFT code (174 atoms): 131 s on one H200.", "single points in HSE06, with the search for lower states, in our DFT code (174 atoms): 41 s on one H200."]}